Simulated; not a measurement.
{"formula": "Ba3CaSn2", "space_group": "Ibam", "property": "vacancy", "of": {"defect": "Sn vacancy", "charge": 0}, "method": {"name": "r²SCAN supercell, relaxed in a fixed cell", "program": "dft", "known_error": "In 25 pure metals the vacancy's energy was 0.3 eV from the measured one on average and up to 1.1 eV off, and five vacancies other than O's in compounds with a gap were 0.2 to 1.1 eV too low; no alloy or metallic compound was checked, and of magnetic compounds only two oxides, whose O vacancies were 0.3 and 0.9 eV too high."}, "notes": ["It is in a supercell of 60 atoms that repeats every 14.8 Å.", "In the compound the chemical potential of Sn is at most its element's, and wherever it is lower, the vacancy costs less by as much.", "This functional tends to spread electrons that may really be localised, with a distortion and a deep level, and no starting structure was made to localise a single one.", "Only the neutral defect was calculated, though in a crystal with a gap a charged one may cost less.", "The values leave out spin–orbit coupling."], "caution": "Some of these results are doubtful; see the notes after them.", "values": {"formation_energy_with_its_atom_put_in_its_element_eV": 2.7, "the_same_with_no_atom_moved_eV": 3.02, "element_as": "grey Sn (space group Fd-3m)", "change_of_net_moment_muB": null}, "structure": {"cell": {"a": 7.947, "b": 17.17, "c": 7.553}, "sites": [["Ba", "4a", 0, 0, 0.25], ["Ba", "8j", 0.2141, 0.3167, 0], ["Ca", "4b", 0.5, 0, 0.25], ["Sn", "8j", 0.2264, 0.6164, 0]], "relaxed_in": "r²SCAN", "starting_structure": "a calculated one from the Alexandria database"}, "ground_state": {"method": "r²SCAN", "program": "dft", "energy_above_hull_meV_per_atom": 58, "magnetic_order": "none"}, "notes_on_the_results": {"notes": ["Relaxing moves the nearest atoms: 2 Ca by 0.03 Å outwards; 4 Ba by between 0.20 Å inwards and 0.33 Å outwards.", "It has a moment of 1.09 μB. This cell's electrons don't divide between the spins in whole numbers, as a lone defect's would, so its moment is unsure. The crystal's gap in r²SCAN is 0.31 eV, and the vacancy leaves 1.0 electrons in the conduction band or near it. Electrons or holes crowd the band of so small a cell, and an estimate of that, 0.20 eV, has been taken off the energy. Even so, the vacancy's energy can lie 0.5 eV from a lone one's.", "A learned potential (PET-OMat) gave DFT its first guess, and found no other low minimum by pushing the atoms around this vacancy. From the undistorted crystal, DFT reached the same energy.", "The remaining notes are on the crystal's structure and ground state.", "In r²SCAN, a gap as narrow as this crystal's is often half the real one, or less."]}, "run_times": {"this_property": ["The learned potential PET-OMat, relaxations of a supercell with a vacancy (59 atoms, 1 defect position): 29 s on 16 vCPUs (Intel Xeon).", "r²SCAN relaxation in a fixed cell, 5 runs (4 k-points): from 32 s (59 atoms, 5 steps) to 2.5 min (59 atoms, spin-polarised, 4 steps) on 16 vCPUs, summing to 5.9 min.", "r²SCAN single point, 7 runs: from 22 s (12 atoms, 120 k-points) to 7.7 min (59 atoms, 24 k-points, spin-polarised) on 16 vCPUs, summing to 14 min.", "r²SCAN single point (12 atoms, 20 k-points): 10 s on 4 vCPUs (Intel Xeon).", "Together these used 5.5 vCPU-hours.", "Its runs, timed or not, include those on the perfect crystal, but not any shared ones behind its element's energy."]}}